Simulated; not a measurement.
{"formula": "Y2Rh9B6", "space_group": "P6/mmm", "property": "relaxed structure and formation energy", "method": {"name": "r²SCAN", "program": "dft", "known_error": "On alloys and other crystals with few anions or none in our tests, it missed measured formation enthalpies by 0.05 eV per atom and volumes by 1.5% on average. Its competing phases and elements may have used any of our builds. Put on one zero, their energies agreed within 0.13 meV per atom in nine of ten, but about one magnetic run in fifty ended in another state."}, "notes": ["A learned potential took the relaxation's first steps, and DFT finished it. No distortion of lower symmetry was looked for, except any that an order of spins or orbitals brings, so the crystal may be unstable against one.", "The hull is built from a list of measured and predicted phases of these elements, in the same method. Most of those were relaxed by a learned potential and then loosely by DFT, which in a few left the potential's cell as it was.", "In our tests the cohesive energies of 22 transition metals missed by 0.4 eV per atom on average, and a compound carries its elements' errors in proportion.", "The states at the Fermi level are averaged over about 0.1 eV.", "A label such as Rh1 counts that element's sites, in the structure's order.", "The formation energy is relative to hcp Y (ferromagnetic in r²SCAN, unlike the real metal; the moments lower that metal by about 40 meV per Y atom), fcc Rh and α-rhombohedral B.", "Our list of phases has no other structure of this formula, so none was compared.", "The relaxed crystal is itself among the listed phases, one from the Materials Project."], "structure": {"cell": {"a": 5.568, "c": 8.519}, "sites": [["Y", "2e", 0, 0, 0.2062], ["Rh", "3f", 0.5, 0, 0], ["Rh", "6i", 0.5, 0, 0.3359], ["B", "2d", "1/3", "2/3", 0.5], ["B", "4h", "1/3", "2/3", 0.1675]], "relaxed_in": "r²SCAN", "before_relaxation": {"source": "a calculated one from the Materials Project", "space_group": "P6/mmm", "cell": {"a": 5.574, "c": 8.52}, "sites": [["Y", "2e", 0, 0, 0.2064], ["Rh", "3f", 0.5, 0, 0], ["Rh", "6i", 0.5, 0, 0.336], ["B", "2d", "1/3", "2/3", 0.5], ["B", "4h", "1/3", "2/3", 0.1675]]}}, "values": {"formation_energy_eV_per_atom": -0.702, "energy_above_hull_meV_per_atom": 0, "cohesive_energy_eV_per_atom": 6.25, "band_gap_eV": 0.0, "states_at_fermi_level_per_eV_per_atom": 0.18, "unenhanced_sommerfeld_coefficient_mJ_per_K2_per_mol_of_atoms": 0.42, "density_g_per_cm3": 8.48, "volume_Å3_per_atom": 13.46, "magnetic_order": "none", "dimensions_of_bonding": 3, "is_polar": false, "nearest_neighbours_Å": {"Rh–B": 2.13, "Y–Rh": 3.0}, "neighbours": {"Y": "12 Rh (6 at 3.00 and 6 at 3.29 Å), 6 B at 3.23 Å and 1 Y at 3.51 Å", "Rh1": "4 B at 2.15 Å, 6 Rh (4 at 2.78 and 2 at 2.86 Å) and 4 Y at 3.29 Å", "Rh2": "4 B (2 at 2.13 and 2 at 2.15 Å), 6 Rh (4 at 2.78, 1 at 2.80 and 1 at 2.86 Å) and 2 Y at 3.00 Å", "B1": "6 Rh at 2.13 Å", "B2": "6 Rh at 2.15 Å and 3 Y at 3.23 Å"}, "lowest_mixture_of_other_formulas": [{"formula": "RhB", "space_group": "P6_3/mmc", "share_of_atoms": 0.353, "formation_energy_eV_per_atom": -0.435, "structure_is_from": "the Materials Project"}, {"formula": "YRh3B2", "space_group": "P6/mmm", "share_of_atoms": 0.353, "formation_energy_eV_per_atom": -0.772, "structure_is_from": "the Materials Project"}, {"formula": "YRh3B", "space_group": "Pm-3m", "share_of_atoms": 0.294, "formation_energy_eV_per_atom": -0.828, "structure_is_from": "the Materials Project"}], "energy_above_that_mixture_meV_per_atom": -32}, "notes_on_the_results": {"notes": ["No lower state came from starting with parallel spins."]}, "run_times": {"relaxation_and_ground_state": ["The learned potential PET-MAD, first guess at the structure, which DFT may not use (17 atoms): 17 s on 4 vCPUs (AMD EPYC).", "r²SCAN single point, 5 runs (17 atoms): from 10 s (196 k-points, light settings) to 23 s (196 k-points, spin-polarised, light settings) on 4 vCPUs (AMD EPYC), summing to 83 s.", "r²SCAN relaxation, 2 runs (17 atoms): 9 s (245 k-points, 5 steps) and 10 s (486 k-points, 3 steps) on 16 vCPUs (AMD EPYC).", "r²SCAN single point with band energies (17 atoms, 245 k-points, bands at 95 k-points): 11 s on 16 vCPUs (AMD EPYC).", "Together these used 15 vCPU-minutes."]}}